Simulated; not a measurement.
{"formula": "LaMgAl4", "space_group": "P6/mmm", "property": "Bader charges", "method": {"name": "r²SCAN, with Bader's analysis of the density", "program": "our DFT code", "known_error": "In our tests on over 100 crystals, our DFT code's and VASP's mean charges of an element differed by 0.01 e in the median, and by about 0.3 e at most, in perchlorates, where our DFT code's match a calculation with all the electrons."}, "notes": ["A Bader charge is not an oxidation state: in a salt it's usually smaller, and in an alloy it also counts how the atoms share the space.", "Our own script averages the atoms' charges, and gives any maximum of the density on a bond between two like atoms of a non-metal or metalloid to those atoms.", "Electrons between the atoms, as in an electride, count as an atom's unless the density has a maximum there."], "values": {"mean_charges_e": {"La": 1.25, "Mg": 1.52, "Al": -0.69}, "mean_basin_volumes_Å3": {"La": 24.5, "Mg": 6.6, "Al": 24.2}}, "structure": {"cell": {"a": 4.601, "c": 6.967}, "sites": [["La", "1a", 0, 0, 0], ["Mg", "1b", 0, 0, 0.5], ["Al", "4h", "1/3", "2/3", 0.2945]], "relaxed_in": "r²SCAN", "starting_structure": "a calculated one from the Open Quantum Materials Database"}, "ground_state": {"method": "r²SCAN", "program": "our DFT code", "energy_above_hull_meV_per_atom": 2, "magnetic_order": "none"}, "run_times": {"this_property": ["Our DFT code, r²SCAN single point with Bader charges (6 atoms, 847 k-points): 9 s on 4 vCPUs (AMD EPYC)."]}}